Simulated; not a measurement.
{"formula": "CuScSb2S5", "space_group": "Cmc2_1", "property": "point defect", "of": {"defect": "Zr on Sc's site"}, "method": {"name": "r²SCAN+rVV10 supercell at one k-point, searched from several starting structures in PBEsol, corrected for its size, and set against HSE06's band edges", "program": "VASP 6.6.1, with our DFT code for the band edges and the permittivity, and pydefect 0.10.1 for the correction"}, "notes": ["Charges from +1 to −1 were calculated, in a supercell of 54 atoms whose images lie 10.6 Å apart. There, at one mean-value k-point, away from Γ, VASP relaxed twelve defect structures with PBEsol, and then, with r²SCAN+rVV10, the best at each charge that the defect held. A relaxation stops, often at its first step in the second functional, once it is predicted to gain under 4 meV more in the first or 8 meV in the second, and that gain is counted. One that runs out of steps may have up to 50 meV left. The size correction (after Kumagai and Oba) uses a static permittivity of 13 to 40 by axis.", "Only the nearest neighbours are listed, so longer bonds may be left out.", "The remaining notes are on the crystal's structure and ground state.", "r²SCAN+rVV10 puts Cu's and Ag's filled d levels too high, so such a compound's gap is typically 0.6 to 1.1 eV too narrow, and can close."], "caution": "Some of these results are doubtful; see the notes after them.", "structure": {"cell": {"a": 3.777, "b": 17.925, "c": 11.718}, "sites": [["Cu", "4a", 0, 0.0737, 0], ["Sc", "4a", 0, 0.2997, 0.4495], ["Sb", "4a", 0, 0.3491, 0.7845], ["Sb", "4a", 0, 0.4123, 0.1866], ["S", "4a", 0, 0.0058, 0.163], ["S", "4a", 0, 0.1524, 0.4346], ["S", "4a", 0, 0.189, 0.0922], ["S", "4a", 0, 0.2115, 0.795], ["S", "4a", 0, 0.4412, 0.395]], "relaxed_in": "r²SCAN+rVV10", "starting_structure": "a calculated one from the Alexandria database"}, "values": {"host_band_gap_eV": 1.58, "stable_charges": [1, 0], "transition_levels": [{"charges": "+1/0", "above_valence_band_eV": 1.56, "below_conduction_band_eV": 0.02}], "formation_energy_with_fermi_level_at_valence_band_top_eV": {"+1": -0.65, "0": 0.91, "-1": 2.49}, "formation_energy_with_fermi_level_in_mid_gap_eV": 0.14, "growth_for_these_energies": {"favours_the_defect": "most", "chemical_potentials_from_elements_at_0_K_eV": {"Zr": -4.51, "Sc": -4.74}, "in_equilibrium_with": ["the phases into which the crystal would decompose, in its place", "elemental Sb", "solid Sb₂S₃ from the Materials Project", "solid Sc₂S₃ from the Materials Project", "solid Cu₉Sb₄S₁₂ (structure by analogy)", "solid CuScZrS₄ from Alexandria"]}, "unpaired_electrons": {"+1": 0, "0": 1}}, "ground_state": {"method": "r²SCAN+rVV10", "program": "our DFT code", "energy_above_hull_meV_per_atom": 16, "magnetic_order": "none"}, "notes_on_the_results": {"notes": ["Aligned by the mean electrostatic potential, HSE06's valence-band top lies 0.50 eV below r²SCAN+rVV10's, and its conduction-band bottom 0.12 eV above r²SCAN+rVV10's, whose gap is 0.97 eV with the supercell's settings. These values leave out spin–orbit coupling, which narrows the ground state's gap by 0.02 eV. Unless it is said below, a deep level stays put while those edges move, so its depth changes by that edge's shift.", "No negative state was found to be stable in the gap (though the crossing (0/−1) lies only 0.01 eV inside the conduction band).", "At a charge of +1, it has 6 S at 2.50 to 2.64 Å and 2 Cu at 2.98 Å, where Sc had 6 S at 2.53 to 2.65 Å and 2 Cu at 3.01 Å. At a charge of 0, with one unpaired electron and 54% of the atoms' spin on one Sb, it has 6 S at 2.44 to 2.73 Å and 2 Cu at 2.89 Å, where Sc had 6 S at 2.53 to 2.65 Å and 2 Cu at 3.01 Å.", "At a charge of −1 it or the atoms near it can rearrange, but the best such structure that was found misses being stable by 0.01 eV where it comes nearest: it has 6 S at 2.40 to 2.78 Å and 2 Cu at 2.88 Å, where Sc had 6 S at 2.53 to 2.65 Å and 2 Cu at 3.01 Å, and one Sb atom has moved 1.1 Å away from the defect's site.", "These energies put the crystal 16 meV per atom above its competing phases of other formulas, which is within the functional's error, so it is taken as level with them, which narrows the chemical potentials' range or fixes them.", "At a charge of +1 at least one starting structure didn't settle, or rearranged the whole cell, and is left out. Where Zr has a partly filled d or f shell, its levels are less sure, since r²SCAN misplaces such a shell.", "With the Fermi level less than 0.65 eV above the valence-band top its energy is below zero, so it would form until it had pushed the Fermi level back."], "on_the_method": {"known_error": "Twenty donors' levels were 0.15 eV from measured ones on average, but the seven deeper than 0.1 eV were 0.4 off and the worst 1.4; formation energies were 0.5 eV off for Schottky and Frenkel pairs, nearly all in halides, and a like calculation of neutral oxygen vacancies was 0.8 eV off."}}, "run_times": {"this_property": ["Our DFT code, r²SCAN single point, 2 runs (18 atoms): 16 s (24 k-points) and 47 s (120 k-points) on 4 vCPUs (AMD EPYC).", "Our DFT code, r²SCAN single point with band energies, 2 runs (18 atoms, 81 k-points): 16 s (bands at 16 k-points) and 26 s (bands at 86 k-points) on 16 vCPUs (AMD EPYC).", "Our DFT code, HSE06 single point with band energies (18 atoms, 60 k-points, bands at 2 k-points): 2.4 min on 32 vCPUs (Intel Xeon).", "Our DFT code, r²SCAN single point with band energies (18 atoms, 81 k-points, bands at 4 k-points): 25 s on 4 vCPUs (Intel Xeon).", "Our DFT code, r²SCAN DFPT Γ-point phonons, permittivity and Born charges with their ground state (18 atoms, 81 k-points, further k-points of its own for the field's response): 2.3 min on 16 vCPUs (Intel Xeon).", "pydefect, finite-size charge corrections, 17 runs: 2 to 3 s each on 4 vCPUs (AMD EPYC), summing to 42 s.", "Its runs, timed or not, include those on the perfect crystal, and any on an element, but not those behind its hull of competing phases."]}}